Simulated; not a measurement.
{"formula": "CaGa2O4", "space_group": "Pna2_1", "property": "vacancy", "of": {"defect": "Ca vacancy", "site": ["Ca", "4a", 0.1796, 0.4933, 0.0482], "charge": 0}, "method": {"name": "r²SCAN supercell, relaxed in a fixed cell", "program": "dft", "known_error": "In 25 pure metals the vacancy's energy was 0.3 eV from the measured one on average and up to 1.1 eV off, and five vacancies other than O's in compounds with a gap were 0.2 to 1.1 eV too low; no alloy or metallic compound was checked, and of magnetic compounds only two oxides, whose O vacancies were 0.3 and 0.9 eV too high."}, "notes": ["Those differ slightly, which adds to the error of any difference between the runs, and can by itself fail a check.", "It is in a supercell of 112 atoms that repeats every 12.0 Å.", "In the compound the chemical potential of Ca is at most its element's, and wherever it is lower, the vacancy costs less by as much.", "Only the neutral defect was calculated, though in a crystal with a gap a charged one may cost less.", "An element's sites are numbered in the order in which the structure lists them.", "The remaining notes are on the crystal's structure and ground state.", "The gap in r²SCAN is typically 20 to 30% too narrow, by our tests."], "structure": {"cell": {"a": 10.329, "b": 7.727, "c": 9.133}, "sites": [["Ca", "4a", 0.1144, 0.0027, 0], ["Ca", "4a", 0.1796, 0.4933, 0.0482], ["Ga", "4a", 0.094, 0.6853, 0.6717], ["Ga", "4a", 0.1166, 0.2838, 0.6729], ["Ga", "4a", 0.129, 0.6917, 0.3448], ["Ga", "4a", 0.1517, 0.2399, 0.3458], ["O", "4a", 0.0314, 0.4764, 0.6081], ["O", "4a", 0.0423, 0.2404, 0.8529], ["O", "4a", 0.047, 0.1729, 0.1944], ["O", "4a", 0.0921, 0.1338, 0.5157], ["O", "4a", 0.1798, 0.6578, 0.8443], ["O", "4a", 0.1974, 0.4706, 0.3193], ["O", "4a", 0.2058, 0.7455, 0.5223], ["O", "4a", 0.2037, 0.7946, 0.1789]], "relaxed_in": "r²SCAN", "starting_structure": "a measured one from the Crystallography Open Database"}, "values": {"formation_energy_with_its_atom_put_in_its_element_eV": 10.11, "element_as": "fcc Ca (space group Fm-3m)", "change_of_net_moment_muB": 0.0}, "ground_state": {"method": "r²SCAN", "program": "dft", "energy_above_hull_meV_per_atom": 0, "magnetic_order": "none"}, "notes_on_the_results": {"notes": ["Of the sites that DFT relaxed, the cheapest is Ca2. With no atom moved, it would take 12.03 eV in a run without spin, and perhaps far less with spin.", "Relaxing moves the nearest atoms: 6 O by between 0.17 Å inwards and 0.31 Å outwards. That counts only the distance from the site, and the whole move is up to 1.18 Å. The distances that shorten by 0.4 Å or more, to under 3.6 Å, are 1 Ca–O from 3.10 to 2.57 Å, 1 Ca–O from 3.10 to 2.67 Å, 1 O–O from 3.08 to 1.49 Å, 1 Ga–O from 3.51 to 2.66 Å, 1 Ga–O from 3.99 to 2.95 Å, 1 Ga–O from 3.62 to 2.98 Å and 2 more, which may include new bonds. One further O atom moves by 0.7 Å.", "The crystal's gap in r²SCAN is 3.77 eV, and the vacancy leaves 2.0 electrons in it, about 0.4 eV above the valence band. Further filled levels lie up to about 0.3 eV above the valence band.", "A learned potential (PET-OMat) gave DFT its first guesses, and found no other low minimum by pushing the atoms around this vacancy. Eight further starting structures for DFT had a new bond between two of the vacancy's anions. One of those gave the lowest form. Also relaxed: Ca2 from its first guess, 0.63 eV higher (its largest move is O's 0.75 Å, its shortest new contact is O–O at 2.32 Å and its highest filled level lies about 0.4 eV above the valence band); Ca1 from its first guess, 1.04 eV higher (its largest move is O's 0.63 Å and its shortest new contact is O–O at 2.36 Å); Ca2 from a starting structure with bonded anions, 1.51 eV higher (its largest move is O's 1.08 Å, its shortest new contact is O–O at 1.54 Å and its highest filled level lies about 0.4 eV above the valence band); Ca2 from a starting structure with bonded anions, 1.68 eV higher; Ca1 from a starting structure with bonded anions, 1.83 eV higher; Ca1 from a starting structure with bonded anions, 2.10 eV higher; Ca1 from a starting structure with bonded anions, 2.18 eV higher; Ca1 from a starting structure with bonded anions, 2.22 eV higher."]}, "run_times": {"this_property": ["The learned potential PET-OMat, relaxations of a supercell with a vacancy (111 atoms, 2 defect positions): 2.7 min on 16 vCPUs (Intel Xeon).", "r²SCAN relaxation in a fixed cell, 18 runs (4 k-points): from 49 s (111 atoms, 6 steps) to 5.7 min (111 atoms, spin-polarised, 21 steps) on 16 vCPUs (AMD EPYC), summing to 37 min.", "r²SCAN single point, 37 runs: from 28 s (56 atoms, 32 k-points) to 1.7 min (111 atoms, 4 k-points, spin-polarised) on 16 vCPUs (AMD EPYC), summing to 39 min.", "r²SCAN single point (56 atoms, 8 k-points): 35 s on 4 vCPUs (AMD EPYC).", "r²SCAN single point, 4 runs (111 atoms, 4 k-points, spin-polarised): 3.9 to 5.9 min each on 16 vCPUs (AMD EPYC), summing to 19 min.", "Together these used 26 vCPU-hours.", "Its runs, timed or not, include those on the perfect crystal, but not any shared ones behind its element's energy."]}}